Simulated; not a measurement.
{"formula": "Ca2ZnGa", "space_group": "P4/mmm", "property": "electric field gradients and quadrupole couplings", "method": {"name": "r²SCAN", "program": "dft", "known_error": "In our tests on 74 crystals, 83 quadrupole couplings of various elements lay typically 10% from the measured ones, and within 25% four times in five, though small ones can be far off."}, "notes": ["The gradients are for atoms at rest. Vzz is the tensor's principal value of largest size. A coupling is the size of eQVzz/h, for the isotope's tabulated quadrupole moment Q (Stone, IAEA, INDC(NDS)-0833, 2021)."], "caution": "Some of these results are doubtful; see the notes after them.", "values": {"sites": {"Ca": {"Vzz_1e21_V_per_m2": -0.17, "asymmetry": 0.0, "isotope": "43Ca", "quadrupole_coupling_size_MHz": 0.165, "highest_NQR_line_MHz": 0.035}, "Zn": {"Vzz_1e21_V_per_m2": 1.22, "asymmetry": 0.0, "isotope": "67Zn", "quadrupole_coupling_size_MHz": 3.59, "highest_NQR_line_MHz": 1.08}, "Ga": {"Vzz_1e21_V_per_m2": -3.23, "asymmetry": 0.0, "Vzz_axis": "along c", "isotope": "69Ga", "quadrupole_coupling_size_MHz": 13.4, "highest_NQR_line_MHz": 6.68}}}, "structure": {"cell": {"a": 3.635, "c": 7.37}, "sites": [["Ca", "2g", 0, 0, 0.2503], ["Zn", "1c", 0.5, 0.5, 0], ["Ga", "1d", 0.5, 0.5, 0.5]], "relaxed_in": "r²SCAN", "starting_structure": "a calculated one from the Alexandria database"}, "ground_state": {"method": "r²SCAN", "program": "dft", "energy_above_hull_meV_per_atom": 47, "magnetic_order": "none"}, "notes_on_the_results": {"notes": ["By Löwdin's projections, Ga's p orbital along the axis of Vzz holds 0.98 electrons, and the two across it 0.77 each on average. These counts move charge from anions to cations, so they compare only between sites with like neighbours, and to about 0.03 electron. In our tests such counts followed large changes of a gradient, but not always those of about 10%.", "At Ca and Zn, a coarser mesh of k-points may change the gradient by up to a quarter, or by 0.04 × 10²¹ V/m² where it is small.", "The remaining notes are on the crystal's structure and ground state.", "Another structure of this formula, one from the Materials Project in space group Fm-3m, lies 15 meV per atom below the crystal."]}, "run_times": {"this_property": ["r²SCAN single point with electric field gradients (4 atoms, 10,240 k-points): 19 s on 16 vCPUs (Intel Xeon).", "r²SCAN single point with electric field gradients (4 atoms, 4,046 k-points): 62 s on 4 vCPUs (Intel Xeon).", "r²SCAN single point (4 atoms, 2,028 k-points): 25 s on 4 vCPUs (Intel Xeon).", "Together these used 11 vCPU-minutes."]}}